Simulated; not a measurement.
{"formula": "Y3NS2", "space_group": "P-3m1", "property": "relaxed structure and formation energy", "method": {"name": "r²SCAN", "program": "dft", "known_error": "On compounds other than oxides and halides in our tests, it missed measured formation enthalpies by 0.06 eV per atom and volumes by 1.6% on average. Its competing phases and elements may have used any of our builds. Put on one zero, their energies agreed within 0.13 meV per atom in nine of ten, but about one magnetic run in fifty ended in another state."}, "notes": ["A learned potential took the relaxation's first steps, and DFT finished it. No distortion of lower symmetry was looked for, except any that an order of spins or orbitals brings, so the crystal may be unstable against one.", "The hull is built from a list of measured and predicted phases of these elements, in the same method. Most of those were relaxed by a learned potential and then loosely by DFT, which in a few left the potential's cell as it was.", "In our tests the cohesive energies of 22 transition metals missed by 0.4 eV per atom on average, and a compound carries its elements' errors in proportion.", "The states at the Fermi level are averaged over about 0.1 eV.", "A label such as Y1 counts that element's sites, in the structure's order.", "The formation energy is relative to hcp Y (ferromagnetic in r²SCAN, unlike the real metal; the moments lower that metal by about 40 meV per Y atom), N₂ molecules and orthorhombic S₈.", "Our list of phases has no other structure of this formula, so none was compared."], "values": {"formation_energy_eV_per_atom": -2.126, "energy_above_hull_meV_per_atom": 37, "cohesive_energy_eV_per_atom": 5.97, "band_gap_eV": 0.0, "states_at_fermi_level_per_eV_per_atom": 0.34, "unenhanced_sommerfeld_coefficient_mJ_per_K2_per_mol_of_atoms": 0.8, "density_g_per_cm3": 5.08, "volume_Å3_per_atom": 18.79, "magnetic_order": "none", "dimensions_of_bonding": 3, "is_polar": false, "nearest_neighbours_Å": {"Y–N": 2.49, "Y–S": 2.73}, "neighbours": {"Y1": "6 S at 2.73 Å and 6 Y at 3.70 Å [YS₆ octahedron, angles 85 to 95°]", "Y2": "3 N at 2.49 Å, 3 S at 2.77 Å and 9 Y (3 at 3.35 and 6 at 3.70 Å) [YN₃S₃ octahedron, angles 84 to 96°]", "N": "6 Y at 2.49 Å", "S": "6 Y (3 at 2.73 and 3 at 2.77 Å)"}, "lowest_mixture_of_other_formulas": [{"formula": "YS", "space_group": "Fm-3m", "share_of_atoms": 0.5, "formation_energy_eV_per_atom": -2.264, "structure_is_from": "the Materials Project"}, {"formula": "Y3N2S", "space_group": "P-3m1", "share_of_atoms": 0.5, "formation_energy_eV_per_atom": -2.062, "structure_is_from": "OQMD"}], "energy_above_that_mixture_meV_per_atom": 37}, "structure": {"cell": {"a": 3.696, "c": 9.525}, "sites": [["Y", "1a", 0, 0, 0], ["Y", "2d", "1/3", "2/3", 0.3647], ["N", "1b", 0, 0, 0.5], ["S", "2d", "1/3", "2/3", 0.8211]], "relaxed_in": "r²SCAN", "before_relaxation": {"source": "a calculated one from the Open Quantum Materials Database", "space_group": "P-3m1", "cell": {"a": 3.704, "c": 9.536}, "sites": [["Y", "1a", 0, 0, 0], ["Y", "2d", "1/3", "2/3", 0.3646], ["N", "1b", 0, 0, 0.5], ["S", "2d", "1/3", "2/3", 0.8214]]}}, "notes_on_the_results": {"notes": ["Through its 6 S, Y1 shares edges with 12 Y, and corners with 6 Y (Y–S–Y 179°). Through its 3 N and 3 S, Y2 shares edges with 12 Y, and corners with 6 Y (Y–N/S–Y 179 to 180°).", "No lower state came from starting with parallel or opposed spins."]}, "run_times": {"relaxation_and_ground_state": ["The learned potential PET-MAD, first guess at the structure, which DFT may not use (6 atoms): 17 s on 4 vCPUs (AMD EPYC).", "r²SCAN single point, 7 runs: from 8 s (6 atoms, 72 k-points, spin-polarised) to 35 s (12 atoms, 200 k-points, spin-polarised, light settings) on 4 vCPUs (Intel Xeon), summing to 1.9 min.", "r²SCAN single point, 2 runs (12 atoms, 200 k-points, spin-polarised, light settings): 6 s each on 16 vCPUs (AMD EPYC).", "r²SCAN relaxation (6 atoms, 400 k-points, 5 steps): 30 s on 4 vCPUs (Intel Xeon).", "r²SCAN relaxation (6 atoms, 882 k-points, 3 steps): 8 s on 16 vCPUs (Intel Xeon).", "r²SCAN single point with band energies (6 atoms, 432 k-points, bands at 202 k-points): 14 s on 4 vCPUs (Intel Xeon).", "Together these used 17 vCPU-minutes."]}}